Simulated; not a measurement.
{"formula": "CaSnS2", "space_group": "P2_1/m", "property": "Seebeck coefficient against doping and temperature", "of": {"carriers": "electrons"}, "method": {"name": "Boltzmann equation at a constant relaxation time, on HSE06's bands with spin–orbit coupling, as our own script fitted them to its levels and r²SCAN's", "program": "The DFT code and BoltzTraP2 26.3.1", "known_error": "In our tests on 16 doped crystals with gaps under 1 eV in r²SCAN, it missed 66 measured coefficients by 20 μV/K in the median, and nine in ten by under 70. Our checks add no k-points between the lines that a note describes, so a value can occasionally be off by several times what they show, above all where many bands cross near an edge, as in a supercell."}, "notes": ["Each mass is that of one parabolic band with as many electrons and the same conductivity or Seebeck coefficient. Those are of the electrons alone, and count the undoped crystal's own among them.", "The values without an axis are for grains of all orientations side by side. In so low a symmetry the axes are the conductivity's principal ones, which are found anew at each doping and temperature.", "While one sign of carrier conducts, the coefficient depends on how the relaxation time changes with energy, and not on its length. The second set of values has scattering in proportion to the density of states, which in doped crystals missed measurements by more, nearly always falling short, and sometimes had the wrong sign.", "Doping only moves the Fermi level in the static crystal's bands, which is crude at 10²¹ per cm³. Phonon drag and polarons are left out, and whether the crystal can be so doped or so heated isn't calculated."], "caution": "Some of these results are doubtful; see the notes after them.", "structure": {"cell": {"a": 4.143, "b": 4.018, "c": 11.428, "beta": 95.87}, "sites": [["Ca", "2e", 0.2125, 0.25, 0.3777], ["Sn", "2e", 0.3073, 0.25, 0.8788], ["S", "2e", 0.1053, 0.25, 0.1388], ["S", "2e", 0.2886, 0.25, 0.6279]], "relaxed_in": "r²SCAN+rVV10", "starting_structure": "a calculated one from the Open Quantum Materials Database"}, "values": {"net_doping_per_cm3": [1e+18, 1e+19, 1e+20, 1e+21], "seebeck_coefficient_microvolt_per_K": {"300 K": [-315, -140, -45, null], "600 K": [-415, -227, -90, null], "900 K": [-446, -291, -137, null]}, "seebeck_coefficient_with_scattering_by_density_of_states_microvolt_per_K": {"300 K": [-260, -91, -14, null], "600 K": [-348, -160, -29, null], "900 K": [-374, -210, -53, null]}, "seebeck_coefficient_by_axis_microvolt_per_K": {"best conducting": {"300 K": [-321, -147, -52, null], "600 K": [-427, -239, -100, null], "900 K": [-455, -304, -145, null]}, "second": {"300 K": [-307, -132, -37, null], "600 K": [-402, -214, -78, null], "900 K": [-427, -277, -128, null]}, "third": {"300 K": [-316, -140, -36, null], "600 K": [-410, -220, -77, null], "900 K": [-464, -276, -113, null]}}, "conductivity_over_relaxation_time_1e18_per_ohm_m_s": {"300 K": [0.12, 1.2, 8.3, null], "600 K": [0.11, 1.0, 7.9, null], "900 K": [0.097, 0.9, 7.3, null]}, "conductivity_over_relaxation_time_by_axis_1e18_per_ohm_m_s": {"best conducting": {"300 K": [0.17, 1.7, 14, null], "600 K": [0.16, 1.6, 14, null], "900 K": [0.15, 1.4, 13, null]}, "second": {"300 K": [0.16, 1.4, 8.5, null], "600 K": [0.13, 1.2, 7.8, null], "900 K": [0.11, 0.97, 7.2, null]}, "third": {"300 K": [0.042, 0.4, 2.5, null], "600 K": [0.036, 0.34, 2.3, null], "900 K": [0.03, 0.28, 2.1, null]}}, "undoped_seebeck_coefficient_microvolt_per_K": {"600 K": 141, "900 K": 109}, "undoped_seebeck_coefficient_with_scattering_by_density_of_states_microvolt_per_K": {"600 K": -16, "900 K": 66}, "undoped_seebeck_coefficient_by_axis_microvolt_per_K": {"best conducting": {"600 K": 194, "900 K": 137}, "second": {"600 K": 185, "900 K": 151}, "third": {"600 K": -749, "900 K": -559}}, "undoped_conductivity_over_relaxation_time_1e18_per_ohm_m_s": {"600 K": 0.0014, "900 K": 0.033}, "undoped_conductivity_over_relaxation_time_by_axis_1e18_per_ohm_m_s": {"best conducting": {"600 K": 0.0023, "900 K": 0.055}, "second": {"600 K": 0.0018, "900 K": 0.039}, "third": {"600 K": 0.00022, "900 K": 0.0047}}, "undoped_carriers_of_each_sign_per_cm3": {"600 K": 5700000000000000.0, "900 K": 1.5e+17}, "fermi_level_above_the_conduction_band_bottom_eV": {"300 K": [-0.03, 0.05, 0.24, null], "600 K": [-0.12, 0.01, 0.22, null], "900 K": [-0.24, -0.05, 0.19, null]}, "conductivity_mass_in_electron_masses": {"300 K": [0.23, 0.24, 0.34, null], "600 K": [0.26, 0.27, 0.36, null], "900 K": [0.31, 0.31, 0.39, null]}, "seebeck_mass_in_electron_masses": {"300 K": [0.25, 0.26, 0.33, null], "600 K": [0.27, 0.28, 0.34, null], "900 K": [0.31, 0.32, 0.38, null]}, "highest_power_factor_over_relaxation_time_1e10_W_per_m_K2_s": {"300 K": 3.1, "600 K": 9.7, "900 K": 19}, "doping_at_that_power_factor_per_cm3": {"300 K": 5e+20, "600 K": 6e+20, "900 K": 6e+20}, "seebeck_coefficient_at_that_power_factor_microvolt_per_K": {"300 K": -33, "600 K": -58, "900 K": -80}, "with_a_coefficient_of_at_least_100_microvolt_per_K": {"highest_power_factor_over_relaxation_time_1e10_W_per_m_K2_s": {"300 K": 2.3, "600 K": 6.6, "900 K": 16}, "doping_at_that_power_factor_per_cm3": {"300 K": 1e+19, "600 K": 5e+19, "900 K": 3e+20}, "seebeck_coefficient_at_that_power_factor_microvolt_per_K": {"300 K": -128, "600 K": -122, "900 K": -100}}, "gap_of_these_bands_eV": 0.81}, "ground_state": {"method": "r²SCAN+rVV10", "program": "dft", "energy_above_hull_meV_per_atom": 51, "magnetic_order": "none"}, "notes_on_the_results": {"notes": ["The bands are r²SCAN's, corrected by a fit to HSE06's own levels at 50 k-points. Near the edges the fit misses a point that is left out of it by about 2 meV, on average.", "The bands have a gap of 0.81 eV, against a gap of 0.61 eV in r²SCAN with spin–orbit coupling.", "Within 0.3 eV of their bottom, the conduction bands have minima at the zone-boundary point k = (0.5, 0, 0) (one valley). Here k is in the reciprocal axes of the conventional cell. Valleys with a barrier of under 15 meV between them count as one. Where two bands cross, the interpolation can make the crossing look like a valley.", "The sums count the calculated bands' states within 1.2 eV of the band edges, with BoltzTraP2's limit on the Fermi function's argument (fd._FD_XMAX) set to 60. For the second set, our script finds the mean squared velocity at each energy in bins of 0.005 meV, on up to eight randomly shifted k-meshes.", "BoltzTraP2 interpolated the bands from 1,350 k-points that symmetry leaves distinct, and misses further points near the edges by about 1 meV. The crystal's lattice planes lie up to 11.4 Å apart, so each k-point near a band edge was put on a line of 16 across the zone, at right angles to those planes. As a check, the sums were repeated with lines of half as many, and with a Fourier series that is smoother from one line to the next, each time with other random shifts. That changes the given tables of Seebeck coefficients and conductivities by 3% or less, with a coefficient's size taken as at least 86 μV/K and at most 500.", "The undoped crystal's own electrons and holes change the coefficient by 10 μV/K or more up to 10¹⁸ per cm³ at 900 K, and the second set's often at heavier doping and lower temperature too. Those values hang on the gap, and on giving electrons and holes the same relaxation time.", "The undoped values hang on the gap, and the coefficient above all on the assumption that electrons and holes have the same relaxation time. At 600 K the two sets disagree even in its sign, so the bands alone don't settle it. At 600 K they hold only for a perfect crystal, since a real one's defects can outnumber so few carriers. At 300 K so few carriers cross the gap that they aren't given.", "A null Seebeck coefficient at one doping is where the Fermi level would lie over 0.5 eV beyond the gap, which wasn't calculated.", "The highest power factor is sought among the dopings of 10¹⁷ to 10²¹ per cm³ that give the coefficient the carriers' own sign, and leave the Fermi level within 0.5 eV of the gap. At 300, 600 and 900 K it is still rising at one of those limits. At 300, 600 and 900 K its coefficient is under 100 μV/K in size, so the carriers' own conduction of heat would leave a poor thermoelectric.", "The remaining notes are on the crystal's structure and ground state.", "Another structure of this formula, one built by analogy with a form of BaSnS₂, in space group P2_1/c, lies 9 meV per atom below the crystal.", "At its size, the gap in r²SCAN+rVV10 is typically 20 to 40% too narrow, by our tests, and can be under half the real one."]}, "run_times": {"this_property": ["r²SCAN single point, 2 runs (8 atoms): 6 s (50 k-points) and 12 s (196 k-points) on 4 vCPUs (AMD EPYC).", "r²SCAN single point with band energies (8 atoms, 120 k-points, bands at 200 k-points): 8 s on 16 vCPUs (AMD EPYC).", "r²SCAN single point with band energies (8 atoms, 120 k-points, bands at 21 k-points): 14 s on 4 vCPUs (AMD EPYC).", "r²SCAN+SOC single point with band energies, 6 runs (8 atoms, 100 k-points): from 11 s (bands at 15 k-points) to 33 s (bands at 141 k-points) on 16 vCPUs (Intel Xeon), summing to 2.0 min.", "Gaussian-process model of a hybrid's correction to the bands, 3 runs: 1 s each on 4 vCPUs (AMD EPYC), summing to 3 s.", "HSE06+SOC single point with band energies, 2 runs (8 atoms, 36 k-points, light settings): 79 s (bands at 15 k-points) and 1.7 min (bands at 19 k-points) on 16 vCPUs (Intel Xeon).", "r²SCAN+SOC single point with band energies, 6 runs (8 atoms, 100 k-points): from 53 s to 84 s (both of those: bands at 168 k-points) on 16 vCPUs (Intel Xeon), summing to 6.9 min.", "BoltzTraP2, band interpolation and Boltzmann transport, 3 runs (8 atoms, 5 bands): from 40 s (706 irreducible k-points) to 81 s (1,350 irreducible k-points) on 4 vCPUs (AMD EPYC), summing to 2.8 min.", "BoltzTraP2, band interpolation and search for valleys (8 atoms, 5 bands, 349 irreducible k-points): 14 s on 4 vCPUs (AMD EPYC).", "Together these used 3.5 vCPU-hours."]}}